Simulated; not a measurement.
{"formula": "Na6CdCl8", "space_group": "Fm-3m", "property": "band gap under pressure", "method": {"name": "r²SCAN, from cells of slightly less and more volume with the shape and atoms relaxed, at 0 K", "program": "dft", "known_error": "In our tests of r²SCAN on nine mostly stiff crystals without moments, the gap's dE/d ln V was on average 1.0 eV from the measured one and its dE/dP 7 meV per GPa, though a soft crystal's error per GPa can be many times that."}, "notes": ["The remaining notes are on the crystal's structure and ground state.", "The gap of a halide in r²SCAN is typically 25 to 35% too narrow, by our tests."], "caution": "Some of these results are doubtful; see the notes after them.", "values": {"gap_slope_with_pressure_meV_per_GPa": 27.1, "gap_slope_with_log_volume_eV": -0.62, "least_direct_gap_slope_with_log_volume_eV": -0.62, "hydrostatic_bulk_modulus_GPa": 23.0}, "structure": {"cell": {"a": 11.217}, "sites": [["Na", "24d", 0, 0.25, 0.25], ["Cd", "4a", 0, 0, 0], ["Cl", "8c", 0.25, 0.25, 0.25], ["Cl", "24e", 0.2361, 0, 0]], "relaxed_in": "r²SCAN", "starting_structure": "a calculated one from the Materials Project"}, "ground_state": {"method": "r²SCAN", "program": "dft", "energy_above_hull_meV_per_atom": 0, "band_gap_eV": 4.87, "magnetic_order": "none"}, "notes_on_the_results": {"notes": ["With 2% less and more volume (steps of 0.02 in ln V), and the shape and atoms relaxed, the pressure changes by +0.48 and −0.44 GPa, which is a bulk modulus of 23.0 GPa.", "The r²SCAN gap changes by +12 meV when squeezed and by −13 meV when stretched, so dE/d ln V is −0.62 eV and dE/dP is 27.1 meV per GPa.", "The gap stays direct, so the least direct gap has nearly the same slope.", "A slope of under 1 eV in the volume is within the method's error, so even its sign is unsure."]}, "run_times": {"this_property": ["r²SCAN relaxation in a fixed cell, 3 runs (15 atoms, 5×5×5 k-mesh): from 7 s (2 steps) to 8 s (3 steps) on 16 vCPUs (AMD EPYC), summing to 22 s.", "r²SCAN single point with band energies, 3 runs (15 atoms, 3×3×3 k-mesh, bands at 8 k-points): 6 to 8 s each on 4 vCPUs (AMD EPYC), summing to 21 s.", "Together these used 7.3 vCPU-minutes."]}}